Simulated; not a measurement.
{"formula": "Sr2PbF6", "space_group": "Immm", "property": "relaxed structure and formation energy", "method": {"name": "r²SCAN", "program": "dft", "known_error": "On oxides and halides in our tests, it missed measured formation enthalpies by 0.07 eV per atom and volumes by 1% on average. Its competing phases and elements may have used any of our builds. Put on one zero, their energies agreed within 0.13 meV per atom in nine of ten, but about one magnetic run in fifty ended in another state."}, "notes": ["A learned potential took the relaxation's first steps, and DFT finished it. No distortion of lower symmetry was looked for, except any that an order of spins or orbitals brings, so the crystal may be unstable against one.", "The values with spin–orbit coupling rest on a further run, with no atom moved. All the others leave it out. In our tests on four compounds of Pb, formation energies lay 0.12 eV per atom below measured enthalpies on average without the coupling, and 0.03 below with it.", "The hull is built from a list of measured and predicted phases of these elements, in the same method. Most of those were relaxed by a learned potential and then loosely by DFT, which in a few left the potential's cell as it was.", "Without spin–orbit coupling, which lowers free atoms of Tl, Pb, Bi and Po, the cohesive energy is too high.", "A label such as F1 counts that element's sites, in the structure's order.", "The formation energy is relative to fcc Sr (ferromagnetic in r²SCAN, unlike the real metal; the moments lower that metal by about 8 meV per Sr atom), fcc Pb and F₂ molecules.", "Our list of phases has no other structure of this formula, so none was compared.", "Without spin–orbit coupling, the gap in r²SCAN of a halide of Tl or Pb is typically about 10% too narrow.", "With spin–orbit coupling a gap in r²SCAN is usually too narrow, so it needn't be nearer the real one than the gap without."], "structure": {"cell": {"a": 4.126, "b": 5.838, "c": 12.368}, "sites": [["Sr", "4i", 0, 0, 0.3326], ["Pb", "2a", 0, 0, 0], ["F", "4h", 0, 0.2438, 0.5], ["F", "8l", 0, 0.2532, 0.1688]], "relaxed_in": "r²SCAN", "before_relaxation": {"source": "a calculated one from the Alexandria database", "space_group": "Immm", "cell": {"a": 4.18, "b": 5.905, "c": 12.511}, "sites": [["Sr", "4i", 0, 0, 0.3326], ["Pb", "2a", 0, 0, 0], ["F", "4h", 0, 0.2443, 0.5], ["F", "8l", 0, 0.2534, 0.1689]]}}, "values": {"formation_energy_eV_per_atom": -3.681, "energy_above_hull_meV_per_atom": 0, "cohesive_energy_eV_per_atom": 4.98, "band_gap_eV": 5.43, "gap_is_direct": false, "least_direct_gap_eV": 5.77, "density_g_per_cm3": 5.53, "volume_Å3_per_atom": 16.55, "magnetic_order": "none", "formation_energy_with_spin_orbit_eV_per_atom": -3.638, "band_gap_with_spin_orbit_eV": 4.94, "least_direct_gap_with_spin_orbit_eV": 5.28, "dimensions_of_bonding": 3, "is_polar": false, "nearest_neighbours_Å": {"Sr–F": 2.51, "Pb–F": 2.55}, "neighbours": {"Sr": "8 F (4 at 2.51 and 4 at 2.52 Å) [SrF₈ cube]", "Pb": "8 F (4 at 2.55 and 4 at 2.56 Å) [PbF₈ cube]", "F1": "2 Sr at 2.51 Å and 2 Pb at 2.55 Å", "F2": "3 Sr (1 at 2.51 and 2 at 2.52 Å) and 1 Pb at 2.56 Å"}, "lowest_mixture_of_other_formulas": [{"formula": "SrF2", "space_group": "Fm-3m", "share_of_atoms": 0.5, "formation_energy_eV_per_atom": -4.24, "structure_is_from": "the Materials Project"}, {"formula": "SrPb2F6", "space_group": "Immm", "share_of_atoms": 0.5, "formation_energy_eV_per_atom": -3.119, "structure_is_from": "OQMD"}], "energy_above_that_mixture_meV_per_atom": -1}, "notes_on_the_results": {"notes": ["Through its 8 F, Sr shares edges with 7 Sr and 5 Pb. Through its 8 F, Pb shares edges with 10 Sr and 2 Pb.", "The relaxed crystal is itself among the listed phases, one from Alexandria.", "No moments survive from a start with parallel spins.", "The band gap is indirect, from the zone-boundary point k = (0.5, 0.5, 0.5) to the zone-boundary point k = (0, 0.5, 0.5). The least direct gap lies at the zone-boundary point k = (0, 0.5, 0.5). Here k is in the reciprocal axes of the conventional cell."]}, "run_times": {"relaxation_and_ground_state": ["The learned potential PET-MAD, first guess at the structure, which DFT may not use (9 atoms): 15 s on 4 vCPUs (AMD EPYC).", "r²SCAN single point, 2 runs (9 atoms): 3 s (48 k-points) and 14 s (64 k-points, spin-polarised) on 4 vCPUs.", "r²SCAN relaxation (9 atoms, 64 k-points, 5 steps): 17 s on 4 vCPUs (Intel Xeon).", "r²SCAN relaxation (9 atoms, 243 k-points, 2 steps): 3 s on 16 vCPUs (AMD EPYC).", "r²SCAN single point with band energies, 3 runs (9 atoms, 64 k-points): from 5 s (bands at 17 k-points) to 21 s (bands at 93 k-points) on 4 vCPUs, summing to 32 s.", "r²SCAN+SOC single point with band energies (9 atoms, 48 k-points, bands at 11 k-points): 8 s on 4 vCPUs (AMD EPYC).", "r²SCAN+SOC single point with band energies (9 atoms, 48 k-points, with a search for the band edges over many further k-points): 8 s on 16 vCPUs (AMD EPYC).", "Together these used 8.9 vCPU-minutes."]}}